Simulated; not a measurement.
{"formula": "Na2Ag2ThSe4", "space_group": "C2/m", "property": "electric field gradients and quadrupole couplings", "method": {"name": "r²SCAN+rVV10", "program": "dft", "known_error": "In our tests on 74 crystals, 83 quadrupole couplings of various elements lay typically 10% from the measured ones, and within 25% four times in five, though small ones can be far off."}, "notes": ["The gradients are for atoms at rest. Vzz is the tensor's principal value of largest size. A coupling is the size of eQVzz/h, for the isotope's tabulated quadrupole moment Q (Stone, IAEA, INDC(NDS)-0833, 2021). A site's number counts its element's sites in the structure's order.", "Spin–orbit coupling is left out, which can move the gradients at and beside Th. In our tests it moved some heavy elements' by next to nothing, and Bi's in Bi₂Se₃ by over half.", "We haven't compared a gradient at Th with measurement, so the known error doesn't cover it.", "The remaining notes are on the crystal's structure and ground state.", "r²SCAN+rVV10 puts Cu's and Ag's filled d levels too high, so such a compound's gap is typically 0.6 to 1.1 eV too narrow, and can close."], "caution": "Some of these results are doubtful; see the notes after them.", "structure": {"cell": {"a": 15.217, "b": 4.205, "c": 7.728, "beta": 115.9}, "sites": [["Na", "4i", 0.1407, 0, 0.5598], ["Ag", "4i", 0.3167, 0, 0.0123], ["Th", "2a", 0, 0, 0], ["Se", "4i", 0.2124, 0, 0.23], ["Se", "4i", 0.4982, 0, 0.7348]], "relaxed_in": "r²SCAN+rVV10", "starting_structure": "a calculated one from the Alexandria database"}, "values": {"sites": {"Na": {"Vzz_1e21_V_per_m2": 0.65, "asymmetry": 0.12, "Vzz_axis": "at 81° to its shortest bond (to Se)", "isotope": "23Na", "quadrupole_coupling_size_MHz": 1.63, "highest_NQR_line_MHz": 0.818}, "Ag": {"Vzz_1e21_V_per_m2": 1.25, "asymmetry": 0.62}, "Th": {"Vzz_1e21_V_per_m2": 17.1, "asymmetry": 0.22, "isotope": "229Th", "quadrupole_coupling_size_MHz": 1283, "highest_NQR_line_MHz": 381}, "Se1": {"Vzz_1e21_V_per_m2": 12.6, "asymmetry": 0.96}, "Se2": {"Vzz_1e21_V_per_m2": 9.88, "asymmetry": 0.33}}}, "ground_state": {"method": "r²SCAN+rVV10", "program": "dft", "energy_above_hull_meV_per_atom": 34, "magnetic_order": "none"}, "notes_on_the_results": {"notes": ["Where the asymmetry is near 1, Vzz's sign and axis say little."]}, "run_times": {"this_property": ["r²SCAN+rVV10 single point with electric field gradients (9 atoms, 200 k-points): 15 s on 16 vCPUs (Intel Xeon)."]}}